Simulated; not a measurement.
{"formula": "Sm3CBr5", "space_group": "P-1", "property": "band gap", "method": {"name": "HSE06, without phonons or spin–orbit coupling", "program": "our DFT code", "known_error": "In our tests on six semiconductors with 4f electrons in the core, HSE06's gap was narrower than the measured one, mostly an edge of absorption, by 0.35 eV on average and by up to 0.6."}, "notes": ["Real 4f levels can lie within the gap, and absorb light below it.", "Coordinates of k are in the reciprocal axes of the conventional cell.", "The remaining notes are on the crystal's structure and ground state.", "Sm is calculated as trivalent, with its 4f electrons held in the core, so their moment and levels are left out. Its PAW file is pslibrary's, regenerated with an added f projector that was set by agreement with VASP.", "Sm's empty 4f level may really lie below the conduction band, and narrow the gap. Sm is really divalent in salts such as its diiodide, but is held trivalent here. So this crystal may really lie above a mixture that holds Sm²⁺."], "caution": "The crystal's structure or ground state is in some doubt; see the notes after the results.", "values": {"band_gap_eV": 0.87, "gap_type": "indirect", "valence_top_at": "zone-boundary point k = (0.5, −0.5, 0)", "conduction_bottom_at": "zone-boundary point k = (0.5, 0, −0.5)", "least_direct_gap_eV": 0.93, "least_direct_gap_at": "zone-boundary point k = (0.5, −0.5, 0)"}, "structure": {"cell": {"a": 7.39, "b": 8.852, "c": 8.939, "alpha": 107.93, "beta": 97.39, "gamma": 105.7}, "sites": [["Sm", "2i", 0.0252, 0.2166, 0.4168], ["Sm", "2i", 0.1107, 0.5414, 0.2655], ["Sm", "2i", 0.3981, 0.6548, 0.7015], ["C", "2i", 0.0956, 0.5343, 0.5463], ["Br", "2i", 0.0937, 0.8737, 0.318], ["Br", "2i", 0.1721, 0.2228, 0.1328], ["Br", "2i", 0.262, 0.5867, 0.9696], ["Br", "2i", 0.3585, 0.9767, 0.7829], ["Br", "2i", 0.4544, 0.313, 0.5895]], "relaxed_in": "r²SCAN+rVV10", "starting_structure": "a guess, made by putting other elements into another crystal's structure, and relaxing or resizing it with learned potentials"}, "ground_state": {"method": "r²SCAN+rVV10", "program": "our DFT code", "energy_above_hull_meV_per_atom": 0, "band_gap_eV": 0.55, "magnetic_order_without_4f_moments": "none"}, "notes_on_the_results": {"notes": ["The remaining notes are on the crystal's structure and ground state.", "Learned potentials relaxed some other structures of this formula and put them higher, and DFT didn't calculate them, so one may still be lower."]}, "run_times": {"this_property": ["Our DFT code, HSE06 single point with band energies (18 atoms, 3×3×3 k-mesh, bands at 8 k-points): 5.3 min on 32 vCPUs (Intel Xeon)."]}}